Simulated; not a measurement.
{"formula": "BiInGeO5", "space_group": "C2/c", "property": "orbital make-up of the electronic states", "method": {"name": "r²SCAN, with Löwdin's projections of the states", "program": "our DFT code", "known_error": "In our tests on 61 crystals, our DFT code and VASP agreed within 0.05 eV on a centre and 1 point on a share nine times in ten, but another choice of orbitals often changes a share by 10 to 60% of itself, and typically moves a centre by 0.1 eV, or by 0.3 for an early metal's d and 0.7 for a metal's p."}, "notes": ["Our DFT code projects the states on free atoms' orbitals, made orthogonal by Löwdin's method, and our own script averages over energy, so counts and shares are approximate.", "A shell's centre is the mean energy of the middle 80% of its filled states, over all its element's atoms, and its marks are the means around their 10% and 90% points. Its count includes its share of the bonds, so a formally empty shell has one too.", "What a shell has below the lowest energy that is counted, as in the 2s bands of N, O and F, is left out, so its count can be short.", "Energies are from the valence-band top, and states are counted down to −12 eV, or −17 for Bi 6s, In 5s and Ge 4s. A shell may have gaps between its marks, so its centre is a mean and needn't be a level. Weight in a distant band can pull a mark far out, and the centre too.", "The shares of the highest filled and the lowest empty state are means over any states that are degenerate with them. Those within 0.3 eV can differ, since a flatter band nearby can outweigh that state.", "The rest of the states lies in shells that aren't named, such as most elements' outer s, or in no orbital, as between the atoms.", "These states are calculated without spin–orbit coupling, which would split Bi 6p and In 5p.", "The remaining notes are on the crystal's structure and ground state.", "With spin–orbit coupling a gap in r²SCAN is usually too narrow, so it needn't be nearer the real one than the gap without."], "values": {"filled_shells": {"Bi 6s": {"electrons_per_atom": 1.8, "centre_eV": -8.05, "lower_mark_eV": -9.3, "upper_mark_eV": -0.7}, "Bi 6p": {"electrons_per_atom": 1.3, "centre_eV": -3.17, "lower_mark_eV": -4.8, "upper_mark_eV": -1.4}, "In 5s": {"electrons_per_atom": 0.5, "centre_eV": -4.91, "lower_mark_eV": -7.0, "upper_mark_eV": -2.7}, "In 5p": {"electrons_per_atom": 0.7, "centre_eV": -3.3, "lower_mark_eV": -6.0, "upper_mark_eV": -1.4}, "Ge 4s": {"electrons_per_atom": 0.6, "centre_eV": -6.67, "lower_mark_eV": -7.7, "upper_mark_eV": -4.9}, "Ge 4p": {"electrons_per_atom": 1.0, "centre_eV": -3.71, "lower_mark_eV": -5.0, "upper_mark_eV": -1.9}, "O 2p": {"electrons_per_atom": 5.0, "centre_eV": -2.13, "lower_mark_eV": -5.2, "upper_mark_eV": -0.4}}, "shares_within_0.3_eV_of_the_valence_band_top_percent": {"O 2p": 86, "Bi 6s": 9, "Bi 6p": 1, "the rest": 3}, "shares_within_0.3_eV_of_the_conduction_band_bottom_percent": {"Bi 6p": 71, "O 2p": 14, "In 5p": 4, "In 5s": 1, "Ge 4s": 1, "the rest": 9}, "shares_of_the_highest_filled_state_percent": {"O 2p": 84, "Bi 6s": 12, "Bi 6p": 2, "Ge 4p": 1, "the rest": 2}, "shares_of_the_lowest_empty_state_percent": {"Bi 6p": 74, "O 2p": 11, "In 5p": 4, "In 5s": 1, "Ge 4s": 1, "Bi 6s": 1, "the rest": 8}}, "structure": {"cell": {"a": 6.829, "b": 9.522, "c": 7.223, "beta": 112.88}, "sites": [["Bi", "4e", 0, 0.3184, 0.25], ["In", "4a", 0, 0, 0], ["Ge", "4e", 0, 0.6741, 0.25], ["O", "4e", 0, 0.0971, 0.25], ["O", "8f", 0.1184, 0.2183, 0.6192], ["O", "8f", 0.177, 0.4317, 0.9387]], "relaxed_in": "r²SCAN", "starting_structure": "a calculated one from the Alexandria database"}, "ground_state": {"method": "r²SCAN", "program": "our DFT code", "energy_above_hull_meV_per_atom": 50, "magnetic_order": "none"}, "notes_on_the_results": {"notes": ["The remaining notes are on the crystal's structure and ground state.", "Without spin–orbit coupling, a wide gap in r²SCAN of an oxide of Bi is typically within about 10% of the measured edge of absorption."]}, "run_times": {"this_property": ["Our DFT code, r²SCAN single point with density of states (16 atoms, 100 k-points, 1,089-point k-mesh for the density of states): 32 s on 16 vCPUs (AMD EPYC)."]}}